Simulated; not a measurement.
{"formula": "BaPr2NiO5", "space_group": "Immm", "property": "altermagnetism and spin splitting", "method": {"name": "r²SCAN+U (U = 2.4 eV on Ni)", "program": "our DFT code", "known_error": "Its classing of a given order agreed with a second analysis for all 137 antiferromagnets in our tests, so it is as sure as the calculated order and structure."}, "notes": ["The class leaves out the moments of the 4f electrons that are held in the core, and so holds only while those have no order of their own.", "The remaining notes are on the crystal's structure and ground state.", "Pr is calculated as trivalent, with its 4f electrons held in the core, so their moment and levels are left out. Its PAW file is pslibrary's, regenerated with an added f projector that was set by agreement with VASP.", "In our tests on oxides of divalent Mn or Ni, the gap in r²SCAN with a U was mostly too narrow, by up to 1.8 eV.", "r²SCAN+U can choose the wrong magnetic order, or give one to a crystal that really has none."], "values": {"is_altermagnet_without_4f_moments": false, "largest_spin_moment_within_a_sphere_without_4f_moments_μB": 1.62}, "structure": {"cell": {"a": 3.854, "b": 5.985, "c": 11.832}, "sites": [["Ba", "2a", 0, 0, 0], ["Pr", "4j", 0.5, 0, 0.2976], ["Ni", "2c", 0.5, 0.5, 0], ["O", "2d", 0.5, 0, 0.5], ["O", "8l", 0, 0.2418, 0.3571]], "relaxed_in": "r²SCAN+U (U = 2.4 eV on Ni)", "starting_structure": "a measured one from the Crystallography Open Database"}, "ground_state": {"method": "r²SCAN+U", "program": "our DFT code", "energy_above_hull_meV_per_atom": 0, "magnetic_order_without_4f_moments": "antiferromagnetic"}, "notes_on_the_results": {"notes": ["In the calculated order, spins are opposed in all of the Ni–Ni pairs at 3.85 Å. The real crystal's pattern can be another.", "It isn't an altermagnet, since a translation takes one spin's atoms to the other's, which makes the two spins' bands the same at every k-point. None of the orders that were searched is one."]}}